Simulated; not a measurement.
{"formula": "AuF2", "space_group": "Immm", "property": "phonon spectrum", "method": {"name": "harmonic phonons by finite displacements in r²SCAN+rVV10", "program": "Our DFT code for the forces and phonopy 4.13 for the interpolation, with our own scripts for the force constants and sums", "known_error": "In our tests of r²SCAN on magnetic insulators, mostly with a U, the highest optical frequency at Γ, without any longitudinal shift, was typically 1% from the measured one and at worst 35% (17 crystals), and the entropy, which lacks the spins' part, up to 22% too low (4)."}, "notes": ["The force constants are from frozen waves at 9 distinct wavevectors, on a superlattice that is at least 8 Å across.", "Its magnetic state has less symmetry than its space group, as has any distortion that comes with it, which can split modes, and where it makes two kinds of one named point, the softer is listed.", "The LO–TO splitting is from Born charges and ε∞ found by perturbation theory in our DFT code with PBEsol+U, on the crystal as relaxed in PBEsol+U, with a U of 2.5 eV on Au, so the longitudinal modes and the highest frequency are less sure than the rest.", "The optical frequencies at Γ are without the shift of the longitudinal modes.", "The sums over the modes are given whether or not the crystal survives to each temperature, and leave out anharmonicity, thermal expansion and the spins' part.", "An instability between the calculated wavevectors could be missed, as could a weak one to a uniform strain.", "The Debye temperature is that of a Debye spectrum with the same mean frequency, and can lie far from the usual one, which rests on the sound waves.", "The dispersion's lines are in the reciprocal axes of the conventional cell, and run from Γ up to the wave that doubles the primitive cell. A point with * is interpolated, which is least sure for the lowest branches, and can make a real mode imaginary. At ζ = 0 the longitudinal modes have their shift for that direction. On a superlattice under 10 Å across, a low mode with * can be off by half or more, as one was in our test of HfVGe. The moments make some equivalent directions unlike. Each line is only one of those, and its indices don't say which.", "Wavevectors q are in the reciprocal axes of the conventional cell.", "The values leave out spin–orbit coupling.", "The remaining notes are on the crystal's structure and ground state.", "Without a U, the gap in r²SCAN+rVV10 of a compound with moments on an open d shell can be several times too narrow.", "With spin–orbit coupling a gap in r²SCAN+rVV10 is usually too narrow, so it needn't be nearer the real one than the gap without.", "r²SCAN+rVV10 can choose the wrong magnetic order, or give one to a crystal that really has none."], "caution": "Some of these results are doubtful; see the notes after them.", "values": {"has_imaginary_modes": false, "highest_frequency_cm-1": 450, "optical_frequencies_at_gamma_cm-1": [149, 191, 233, 343, 353, 392], "highest_longitudinal_frequency_at_gamma_cm-1": 450, "frequencies_at_zone_boundary_cm-1": {"q = (0, 1/2, 1/2)": [22, 26, 72, 139, 217, 224, 358, 366, 398], "q = (0, 0, 1)": [38, 60, 73, 92, 212, 240, 349, 390, 406], "q = (1/2, 0, 1/2)": [70, 79, 143, 167, 190, 258, 297, 376, 395], "q = (1/2, 1/2, 0)": [74, 77, 137, 167, 185, 246, 296, 381, 397]}, "dispersion_cm-1": {"(ζ, 0, 0)": {"ζ = 0": [0, 0, 0, 149, 191, 233, 343, 353, 450], "ζ = 1/4*": [31, 40, 111, 164, 176, 262, 342, 352, 413], "ζ = 1/2*": [71, 76, 146, 166, 186, 252, 304, 370, 399], "ζ = 3/4*": [58, 72, 121, 142, 205, 277, 334, 369, 396], "ζ = 1": [38, 60, 73, 92, 212, 240, 349, 390, 406]}, "(0, ζ, 0)": {"ζ = 0": [0, 0, 0, 149, 226, 233, 343, 353, 392], "ζ = 1/4*": [25, 30, 36, 142, 221, 228, 343, 355, 398], "ζ = 1/2*": [44, 46, 61, 126, 203, 234, 345, 366, 407], "ζ = 3/4*": [44, 56, 71, 104, 205, 238, 348, 382, 408], "ζ = 1": [38, 60, 73, 92, 212, 240, 349, 390, 406]}, "(0, 0, ζ)": {"ζ = 0": [0, 0, 0, 149, 191, 233, 353, 389, 394], "ζ = 1/4*": [18, 29, 33, 142, 200, 217, 352, 391, 400], "ζ = 1/2*": [40, 46, 54, 126, 197, 218, 351, 390, 410], "ζ = 3/4*": [43, 60, 61, 105, 203, 234, 350, 390, 409], "ζ = 1": [38, 60, 73, 92, 212, 240, 349, 390, 406]}}, "density_of_states": {"bin_width_cm-1": 25, "percent_of_modes": [1, 7, 16, 2, 3, 8, 8, 7, 4, 3, 6, 2, 3, 7, 10, 8, 5, 0]}, "mean_frequency_cm-1": 213, "mean_frequency_by_element_cm-1": {"Au": 106, "F": 267}, "debye_temperature_of_the_mean_frequency_K": 409, "widest_gap_cm-1": 12, "branch_groups": [{"branches": 6, "range_cm-1": [0, 284], "kinetic_energy_percent": {"F": 55, "Au": 45}}, {"branches": 3, "range_cm-1": [296, 450], "kinetic_energy_percent": {"F": 91}}], "zero_point_energy_meV_per_atom": 39.7, "vibrational_free_energy_meV_per_atom": {"50 K": 39, "100 K": 34, "200 K": 16, "298 K": -12, "600 K": -140, "1000 K": -368}, "vibrational_entropy_J_per_K_mol_atoms": {"50 K": 4.9, "100 K": 11.8, "200 K": 23.3, "298 K": 31.8, "600 K": 48.2, "1000 K": 60.7}, "isochoric_heat_capacity_J_per_K_mol_atoms": {"50 K": 7.0, "100 K": 13.1, "200 K": 19.9, "298 K": 22.3, "600 K": 24.2, "1000 K": 24.7}, "isochoric_specific_heat_at_298_K_J_per_g_K": 0.285, "mean_on_site_force_constant_N_per_m": {"Au": 241, "F": 91}, "rms_displacement_along_one_axis_at_298_K_Å": {"Au": 0.119, "F": 0.139}, "rms_displacement_along_one_axis_at_0_K_Å": {"Au": 0.037, "F": 0.066}, "rms_displacement_by_axis_at_298_K_Å": {"Au": {"a": 0.077, "b": 0.138, "c": 0.132}, "F": {"a": 0.104, "b": 0.17, "c": 0.136}}}, "structure": {"cell": {"a": 3.409, "b": 4.832, "c": 5.628}, "sites": [["Au", "2a", 0, 0, 0], ["F", "4j", 0.5, 0, 0.2225]], "relaxed_in": "r²SCAN+rVV10", "starting_structure": "a calculated one from the Open Quantum Materials Database"}, "ground_state": {"method": "r²SCAN+rVV10", "program": "our DFT code", "energy_above_hull_meV_per_atom": 119, "magnetic_order": "antiferromagnetic"}, "repeats": [{"of": "harmonic phonons", "report": ["VASP repeated the harmonic phonons with r²SCAN+rVV10, on our DFT code's structure, at all its wavevectors. The Born charges and ε∞ are our DFT code's.", "Stability of the harmonic phonons in r²SCAN+rVV10: no mode is imaginary at the wavevectors that were calculated, and the interpolation finds none between them, though it can miss a weak instability to a uniform strain.", "At Γ the optical modes are at 147, 189, 239, 345, 355 and 394 cm⁻¹. That is without the field of a longitudinal wave, with which the highest is 452 cm⁻¹. No mode elsewhere is higher.", "On the zone's boundary, where a wave doubles the cell, the lowest mode at each point is 23 cm⁻¹ at q = (0, 1/2, 1/2), 39 cm⁻¹ at q = (0, 0, 1), 70 cm⁻¹ at q = (1/2, 0, 1/2) and 73 cm⁻¹ at q = (1/2, 1/2, 0). The softest has 86% of its kinetic energy on Au and 14% on F. Here q is in the reciprocal axes of the conventional cell.", "Branches, with each element's share of their kinetic energy: 6 from 0 to 287 cm⁻¹ (55% F, 45% Au); 3 from 302 to 452 cm⁻¹ (91% F). The gap between them is 15 cm⁻¹ wide, and the frequency of its upper edge is 1.05 times that of its lower edge.", "The mean frequency is 214 cm⁻¹. By element it is 106 for Au and 268 for F. At 298 K the root-mean-square displacement along one axis, averaged over all directions, is 0.119 Å for Au and 0.140 Å for F. The displacements are rough, since they rest on long waves that slide layers, chains or molecules past one another.", "The zero-point energy is 39.9 meV per atom, and the vibrational free energy, with it, is −12 meV per atom at 298 K, −140 at 600 K and −368 at 1000 K. At 298 K the entropy is 31.8 and the heat capacity at constant volume 22.3 J/(K·mol of atoms), which is 89% of 3R. These leave out anharmonicity, thermal expansion and the spins' part.", "For this check both codes moved the atoms by about 0.025 Å, and not the first run's 0.003, so our test by energy that the electrons kept their state is looser. VASP's energy at rest isn't tested, since the codes' energies can't be compared.", "VASP repeated the forces on our DFT code's structure."], "run_times": {"this_calculation": ["Our DFT code, r²SCAN+rVV10 single point, 45 runs (spin-polarised): from 6 s (6 atoms, 360 k-points) to 24 s (12 atoms, 180 k-points) on 16 vCPUs (AMD EPYC), summing to 9.8 min.", "phonopy, phonon spectrum and thermal properties from given force constants (3 atoms): 2 s on 4 vCPUs (Intel Xeon)."]}}], "notes_on_the_results": {"notes": ["The zone's boundary is listed only where a wave doubles the cell. The softest mode there has 86% of its kinetic energy on Au and 14% on F.", "The displacements are rough, since they rest on long waves that slide layers, chains or molecules past one another.", "The forces are those of its calculated antiferromagnetic order at 0 K.", "The remaining notes are on the crystal's structure and ground state.", "The crystal's relaxation began in space group C2/m with 3 atoms in the primitive cell, and ended within 0.03 Å of the higher symmetry of space group Immm.", "Another structure of this formula, one built by analogy with a form of AgF₂, in space group Cmce, lies 48 meV per atom below the crystal.", "In its magnetic order, a distortion strains the crystal by up to 0.3%, which is averaged out in the structure that is given."]}, "run_times": {"this_property": ["Our DFT code, r²SCAN+rVV10 single point (6 atoms, 360 k-points, spin-polarised): 20 s on 4 vCPUs (AMD EPYC).", "Our DFT code, r²SCAN+rVV10 single point, 45 runs (spin-polarised): from 7 s (6 atoms, 360 k-points) to 27 s (12 atoms, 180 k-points) on 16 vCPUs (AMD EPYC), summing to 11 min.", "Our DFT code, PBEsol+U single point, 4 runs (6 atoms, spin-polarised): from 7 s (60 k-points, light settings) to 11 s (120 k-points) on 4 vCPUs (AMD EPYC), summing to 34 s.", "Our DFT code, PBEsol+U search for the lowest filling of the orbitals, 2 runs (6 atoms, 36 k-points, spin-polarised, light settings): 5 to 6 s each on 4 vCPUs (AMD EPYC).", "Our DFT code, PBEsol+U relaxation (6 atoms, 120 k-points, spin-polarised, 9 steps): 28 s on 4 vCPUs (AMD EPYC).", "Our DFT code, PBEsol+U relaxation (6 atoms, 486 k-points, spin-polarised, 2 steps): 12 s on 16 vCPUs (AMD EPYC).", "Our DFT code, PBEsol+U single point with band energies, 2 runs (6 atoms, 486 k-points, spin-polarised): 10 s (bands at 293 k-points) and 12 s (bands at 29 k-points) on 16 vCPUs (AMD EPYC).", "Our DFT code, PBEsol+U DFPT permittivity and Born charges with their ground state (6 atoms, 270 k-points, further k-points of its own for the field's response, spin-polarised): 28 s on 16 vCPUs (AMD EPYC).", "phonopy, phonon spectrum and thermal properties from given force constants (3 atoms): 1 s on 4 vCPUs (AMD EPYC).", "phonopy, phonon density of states from given force constants (3 atoms): 1 s on 4 vCPUs (AMD EPYC).", "phonopy, phonon dispersion from given force constants (3 atoms): 2 s on 4 vCPUs (AMD EPYC).", "Together these used 3.2 vCPU-hours."]}}